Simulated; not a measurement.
{"formula": "CeCo2Ge2", "space_group": "I4/mmm", "property": "magnetocrystalline anisotropy and orbital moments", "method": {"name": "r²SCAN with spin–orbit coupling, by second variation with a local stand-in for r²SCAN's exchange–correlation kernel in the spins' response", "program": "dft", "known_error": "Our tests hardly cover such a crystal, and so don't give its error."}, "notes": ["None of the figures below is given as a value, since its Ce has a 4f moment, which semilocal functionals spread into a band, so that in our tests on CeRh₃B₂ and CePd₂Al₃, of three such metals, PBE's easy direction was wrong.", "The finest k-mesh has 4,096 points, with 57 empty bands and a smearing of 0.1 eV.", "In the calculated order, spins are parallel out to 2.93 Å, and opposed in all of the Ce–Co pairs at 3.18 Å and in none of the Ce–Ce pairs at 4.14 Å. The real crystal's pattern can be another.", "The remaining notes are on the crystal's structure and ground state.", "r²SCAN leaves the 4f electron of trivalent Ce at the Fermi level, which can make an insulator a metal. A partly filled 4f shell has several states in r²SCAN, and a calculation can end in one that is up to 0.1 eV per atom above the lowest.", "r²SCAN can give a metal moments that are too large, or that the real one lacks, and can choose the wrong order."], "caution": "The crystal's structure or ground state is in some doubt; see the notes after the results.", "values": {"anisotropy_constant_MJ_per_m3": null}, "structure": {"cell": {"a": 4.144, "c": 9.631}, "sites": [["Ce", "2a", 0, 0, 0], ["Co", "4d", 0, 0.5, 0.25], ["Ge", "4e", 0, 0, 0.364]], "relaxed_in": "r²SCAN", "starting_structure": "a calculated one from the Materials Project"}, "ground_state": {"method": "r²SCAN", "program": "dft", "energy_above_hull_meV_per_atom": 0, "magnetic_order": "ferrimagnetic"}, "notes_on_the_results": {"notes": ["Spin–orbit coupling is added to the collinear state by second variation. In r²SCAN the spin moments within atomic spheres are Ce −0.82, Co 1.06 μB. The net spin moment gives μ₀M = 0.14 T. The magnetic atoms are taken to be those of Ce and Co.", "The spins come out lying in the plane at right angles to c. Along c they cost 0.264 meV per magnetic atom more, so K = −1.53 MJ/m³, to within about 0.10 from the k-points and their smearing.", "Orbital moments within atomic spheres, in second variation, with the spins along c and then along a, and positive where parallel to the atom's spin: Ce −0.222 and −0.210; Co 0.043 and 0.062 μB.", "The remaining notes are on the crystal's structure and ground state.", "Learned potentials relaxed some other structures of this formula and put them higher, and DFT didn't calculate them, so one may still be lower."]}, "run_times": {"this_property": ["r²SCAN single point with force-theorem magnetic anisotropy (5 atoms, 512 k-points, spin-polarised): 90 s on 4 vCPUs (AMD EPYC).", "r²SCAN single point with force-theorem magnetic anisotropy (5 atoms, 512 k-points, 4,096-point k-mesh for the non-self-consistent bands, spin-polarised): 54 s on 16 vCPUs (AMD EPYC).", "pymatgen, Ewald sums of magnetic dipoles: 2 s on 4 vCPUs (AMD EPYC).", "Together these used 21 vCPU-minutes."]}}